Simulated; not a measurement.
{"formula": "Hf3TcRu2", "space_group": "P4/mmm", "property": "plasma frequency and Fermi velocity", "method": {"name": "r²SCAN", "program": "Our DFT code and BoltzTraP2 26.3.1", "known_error": "In our tests on 28 metals, its plasma frequencies missed the measured ones by 13% in the median and were mostly too high, most of all in the magnets Fe and FeSn, at 1.7 and 2.6 times the measured."}, "notes": ["BoltzTraP2 interpolated the bands from 1200 irreducible k-points. The sums over the Fermi surface are at 300 K, without spin–orbit coupling. The plasma frequency is Drude's, unscreened. All electrons are taken to have one mean free path λ, which isn't calculated. Correlations that make electrons heavier are left out."], "structure": {"cell": {"a": 3.233, "c": 9.722}, "sites": [["Hf", "1a", 0, 0, 0], ["Hf", "2g", 0, 0, 0.3348], ["Tc", "1d", 0.5, 0.5, 0.5], ["Ru", "2h", 0.5, 0.5, 0.1641]], "relaxed_in": "r²SCAN", "starting_structure": "a calculated one from the Open Quantum Materials Database"}, "values": {"plasma_frequency_eV": 5.31, "rms_fermi_velocity_1e5_m_per_s": 7.65, "resistivity_times_mean_free_path_1e-16_ohm_m2": 14.0, "lowest_plasma_frequency_eV": 4.96, "highest_plasma_frequency_eV": 5.47, "resistivity_times_mean_free_path_along_best_axis_1e-16_ohm_m2": 12.8, "resistivity_times_mean_free_path_along_worst_axis_1e-16_ohm_m2": 17.1}, "ground_state": {"method": "r²SCAN", "program": "our DFT code", "energy_above_hull_meV_per_atom": 2, "magnetic_order": "none"}, "repeats": [{"of": "a sum over the Fermi surface", "report": ["Fermi surface at 300 K, on the structure that our DFT code relaxed, by BoltzTraP2 on VASP's bands in r²SCAN without spin–orbit coupling.", "The plasma frequency is 5.47 eV in the ab plane and 4.95 along c, with a root mean square of 5.30. The root-mean-square velocity is 7.63 × 10⁵ m/s. On its own k-mesh and at 300 K, this sum has 0.31 states per eV and atom at the Fermi level.", "With one mean free path for all electrons, the resistivity times that path is 12.8 × 10⁻¹⁶ Ω m² in the ab plane and 17.2 along c, with a harmonic mean of 14.0.", "Each run chooses its own uniform k-mesh, which here has 15,138 points, so part of any difference from another run may be the mesh's."], "run_times": {"this_calculation": ["BoltzTraP2, band interpolation and Boltzmann transport, 4 runs (6 atoms, 5 bands): from 8 s (480 irreducible k-points) to 15 s (1,200 irreducible k-points) on 4 vCPUs, summing to 44 s."]}}], "notes_on_the_results": {"notes": ["The plasma frequency is 5.47 eV in the ab plane and 4.96 along c, with a root mean square of 5.31. On their own k-mesh, these sums have 0.31 states per eV and atom at the Fermi level.", "The resistivity times λ is 12.8 × 10⁻¹⁶ Ω m² in the ab plane and 17.1 along c, with a harmonic mean of 14.0."]}, "run_times": {"this_property": ["Our DFT code, r²SCAN single point with band energies, 5 runs (6 atoms, 432 k-points): from 13 s (bands at 84 k-points) to 50 s (bands at 320 k-points) on 4 vCPUs (Intel Xeon), summing to 2.6 min.", "Our DFT code, r²SCAN single point with band energies, 2 runs (6 atoms, 432 k-points): 15 s (bands at 480 k-points) and 31 s (bands at 1,200 k-points) on 16 vCPUs (Intel Xeon).", "BoltzTraP2, band interpolation and Boltzmann transport, 4 runs (6 atoms, 5 bands): from 6 s (192 irreducible k-points) to 17 s (1,200 irreducible k-points) on 4 vCPUs (AMD EPYC), summing to 44 s.", "Together these used 26 vCPU-minutes."]}}